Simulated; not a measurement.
{"formula": "Mg6ZnCrO8", "space_group": "P4/mmm", "property": "band gap", "method": {"name": "HSE06, without phonons or spin–orbit coupling", "program": "dft", "known_error": "In our tests HSE06 left no gap in two magnets that are measured to have one of about 1 eV or more."}, "notes": ["The calculation keeps the crystal's symmetry, so it could miss a gap that needs orbitals or charges to order, or atoms to pair.", "The remaining notes are on the crystal's structure and ground state.", "r²SCAN+U can choose the wrong magnetic order, or give one to a crystal that really has none."], "caution": "The crystal's structure or ground state is in some doubt; see the notes after the results.", "values": {"band_gap_eV": 0.0, "sizes_of_the_largest_moments_within_atomic_spheres_μB": {"Cr": 3.2}}, "structure": {"cell": {"a": 4.263, "c": 8.395}, "sites": [["Mg", "1a", 0, 0, 0], ["Mg", "1c", 0.5, 0.5, 0], ["Mg", "4i", 0, 0.5, 0.2505], ["Zn", "1b", 0, 0, 0.5], ["Cr", "1d", 0.5, 0.5, 0.5], ["O", "2e", 0, 0.5, 0.5], ["O", "2f", 0, 0.5, 0], ["O", "2g", 0, 0, 0.247], ["O", "2h", 0.5, 0.5, 0.248]], "relaxed_in": "r²SCAN+U (U = 1 eV on Cr)", "starting_structure": "a calculated one from the Materials Project"}, "ground_state": {"method": "r²SCAN+U", "program": "dft", "energy_above_hull_meV_per_atom": 111, "band_gap_eV": 0.0, "magnetic_order": "ferromagnetic", "kind_of_order_is_decided_in_this_method": false}, "notes_on_the_results": {"notes": ["It isn't counted as a half-metal in HSE06: the minority spin has a gap of 4.73 eV, but the Fermi level lies at or beyond its upper edge.", "The remaining notes are on the crystal's structure and ground state.", "The magnetic order is undecided, since the lowest states are too close to rank with confidence.", "The Cr ions lie on a symmetry axis and, by a rough count from the net moment, may have their d level partly filled, and no run started from a Jahn–Teller distortion that alternates from ion to ion. So r²SCAN+U could have missed a gap that needs such a distortion, or an order of the orbitals or charges.", "The ground state's Fermi level lies about 1.6 eV above a gap of about 0.6 eV, with 1 electron between them for every 16 atoms.", "The crystal comes out as a metal with its U, which suits insulators: a U favours moments, and an order of charges or orbitals that would open a gap can be missed."]}, "run_times": {"this_property": ["HSE06 single point with band energies, 2 runs (16 atoms, 128 k-points, bands at 4 k-points, spin-polarised): 54 to 58 s each on 16 vCPUs (AMD EPYC).", "PBEsol+U single point, 2 runs (16 atoms, 18 k-points, spin-polarised): 5 s each on 4 vCPUs (AMD EPYC).", "PBEsol+U search for the lowest filling of the orbitals (16 atoms, 18 k-points, spin-polarised, light settings): 21 s on 4 vCPUs (AMD EPYC).", "Together these used 32 vCPU-minutes."]}}